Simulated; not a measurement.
{"formula": "BeZnSi2P4", "space_group": "I-4", "property": "Bader charges", "method": {"name": "r²SCAN, with Bader's analysis of the density", "program": "our DFT code", "known_error": "In our tests on over 100 crystals, our DFT code's and VASP's mean charges of an element differed by 0.01 e in the median, and by about 0.3 e at most, in perchlorates, where our DFT code's match a calculation with all the electrons."}, "notes": ["Sites are numbered by element in the order of the structure's list, and are given only where an element's atoms differ by 0.05 e or more.", "A Bader charge is not an oxidation state: in a salt it's usually smaller, and in an alloy it also counts how the atoms share the space.", "Our own script averages the atoms' charges, and gives any maximum of the density on a bond between two like atoms of a non-metal or metalloid to those atoms.", "The remaining notes are on the crystal's structure and ground state.", "The gap in r²SCAN is typically 20 to 30% too narrow, by our tests."], "values": {"mean_charges_e": {"Be": 1.61, "Zn": 0.64, "Si": 2.13, "P": -1.63}, "charges_of_unlike_sites_e": {"Si1": 2.11, "Si2": 2.16}, "mean_basin_volumes_Å3": {"Be": 2.4, "Zn": 13.8, "Si": 8.6, "P": 27.2}}, "structure": {"cell": {"a": 5.242, "c": 10.355}, "sites": [["Be", "2a", 0, 0, 0], ["Zn", "2c", 0, 0.5, 0.25], ["Si", "2b", 0, 0, 0.5], ["Si", "2d", 0, 0.5, 0.75], ["P", "8g", 0.2372, 0.2518, 0.8803]], "relaxed_in": "r²SCAN", "starting_structure": "a calculated one from the Open Quantum Materials Database"}, "ground_state": {"method": "r²SCAN", "program": "our DFT code", "energy_above_hull_meV_per_atom": 10, "magnetic_order": "none"}, "run_times": {"this_property": ["Our DFT code, r²SCAN single point with Bader charges (8 atoms, 245 k-points): 8 s on 4 vCPUs (AMD EPYC)."]}}